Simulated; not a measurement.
{"material": "amorphous SiO₂/largely crystalline HfO₂ with an oxide layer of 50% Ce and 50% Yb, at 3.6×10¹⁴ cations/cm²", "family": "thinner and thicker dipole layers between amorphous silica and largely crystalline hafnia", "design": {"dopant": "Ce", "codopant": "Yb", "share": 50, "cations": 4}, "added_cations_1e14_per_cm2": {"Ce": 1.81, "Yb": 1.81}, "method": "Learned potentials made this structure. NEP89 quenched the two films, and PET-MAD relaxed them, and then, with every mass set to 25 u, melted the middle of the stack at 5000 K, held it at 3200 K for 4.5 ps, cooled it to 1400 K in 9 ps and then to 100 K, and relaxed it. r²SCAN in VASP at 420 eV (PAW, Γ point, dipole correction) then relaxed it for up to 12 steps, towards 0.12 eV/Å. Atoms tagged 0 stayed where the potentials put them, and those tagged 2 moved as one body. A threshold shift is the vacuum step of a blank, which is the same stack with a layer of HfO₂, less this stack's. The learned potential is poor for open 4f shells, so it melted Lu in place of Yb, and only the DFT relaxation tells the two apart. There Yb is trivalent, with its 4f electrons held in the core, so their levels are left out of the gap. Our DFT code has no PAW file of Eu, Gd or Yb with 4f in the core, so VASP calculated these cells. The undoped ones are our DFT code's. The blank's layer has as many cations as this one. What HSE06 adds to the blank is taken from a blank with eight. No cell was tested for whether bonds still join the silica to the hafnia.", "check_against_measurements": "At this dose the method failed its check. With La, Al and Y, mean shifts from the blank were 0.165 V off, where predicting no shift gives 0.166, though the three came out in the measured order. From the stack with no layer, which wasn't the check's zero, they were 0.05 V off. The measured values were interpolated or scaled from other doses, and the other elements and quantities are unchecked at this one. No measured shift was compared for Ce. No measured shift was compared for Yb.", "limits": "There is no silicon channel, gate metal or fixed charge, and the layer was put at the interface by hand. The potentials have no explicit long-range electrostatics. PET-MAD's energies favour large dipoles more than r²SCAN's do, so it probably exaggerates differences between layers. The slab's free faces can set its gap. The melt's height is fixed by an assumed volume for each oxide, which the added thickness mostly repeats.", "note": "This is one small glass. Its step scatters from glass to glass by 0.6 to 1.2 V, depending on the layer, so only the mean of many is a prediction. A state's shares are of its weight inside VASP's PAW spheres, and another division would give other shares.", "zero_of_the_shifts": "The blank only adds HfO₂ to HfO₂, which should shift nothing, yet its vacuum step lies 0.21 ± 0.05 V from that of the stack with no layer, for an unknown cause. So the zero of these shifts is unsure by about that much, and those from the blank were mostly more negative than the measured ones.", "threshold_shift_of_all_cells_V": {"mean": -0.228, "standard_error": 0.074, "cells": 122, "mean_from_the_stack_with_no_layer": -0.015}, "r2SCAN": {"vacuum_step_hafnia_less_silica_eV": -0.99, "slab_gap_eV": 1.559, "highest_filled_state_shares": {"Si": 0.0, "O": 0.9, "Hf": 0.08, "Ce": 0.0, "Yb": 0.01}, "lowest_empty_state_shares": {"Si": 0.0, "O": 0.01, "Hf": 0.0, "Ce": 0.99, "Yb": 0.0}, "threshold_shift_V": 0.301, "largest_force_left_eV_per_angstrom": 0.332, "dopants": {"Ce": {"effective_coordination_number": 5.08, "oxygen_bond_angstrom": 2.248, "share_of_its_oxygens_on_Si": 0.3, "share_of_its_oxygens_on_Hf": 0.8}, "Yb": {"effective_coordination_number": 5.73, "oxygen_bond_angstrom": 2.214, "share_of_its_oxygens_on_Si": 0.18, "share_of_its_oxygens_on_Hf": 0.91}}, "Si_O_Si_bridges": 44, "oxygens_on_one_Si": 8, "O_O_bonds": 0}, "structure_from_the_learned_potentials": {"cell_angstrom": [10.5, 10.5, 28.0], "elements": "Si O O O O O O O O O Si O Si O O Si Si Si O O O O Si O O O O O Si O O Si O O O Si Si O O O O O O O O Si O Si O O Si Si Si O Si Si Si Si O O Si O O Si O O O Si O O Si O O O Hf Hf Hf O O Hf Hf O O O O Hf O O O Hf O O Hf O O O Hf O O Hf Hf Hf O Hf O O O O Hf O Hf O O O Hf Hf O O O O Hf O Hf O Hf O O O O Hf O O O O O O O Hf O O O O Hf Hf Ce O O Yb Ce O O O O O Yb", "tags": "10111111100010110000100100100100111111000100100010111111100011001100011121121111111122221112121212122121122122222111212221212212122211211121122211111111111", "positions_angstrom": [[7.923, 4.577, 13.2], [1.604, 3.578, 8.615], [8.953, 1.677, 9.611], [0.387, 2.854, 10.793], [8.229, 5.258, 14.625], [8.013, 9.807, 9.97], [6.769, 0.09, 12.41], [4.389, 5.905, 10.844], [5.438, 9.307, 10.538], [5.848, 6.997, 8.978], [1.526, 3.075, 7.082], [8.261, 9.441, 5.351], [9.628, 1.873, 13.515], [1.726, 1.472, 7.017], [10.016, 7.336, 11.791], [0.817, 6.87, 10.966], [8.939, 3.014, 5.997], [4.393, 4.19, 7.024], [9.164, 0.213, 7.474], [5.529, 4.785, 5.966], [9.801, 1.021, 12.148], [5.599, 0.946, 6.18], [9.341, 0.075, 5.856], [1.041, 8.072, 9.946], [7.541, 5.536, 7.535], [2.897, 3.779, 6.419], [5.016, 0.646, 17.907], [0.413, 10.182, 5.595], [8.28, 0.438, 8.795], [2.087, 6.573, 11.99], [4.138, 5.215, 8.257], [7.196, 8.347, 5.983], [2.577, 4.106, 11.04], [7.438, 8.078, 11.804], [0.466, 0.2, 9.971], [10.168, 1.426, 10.638], [1.451, 9.544, 9.465], [10.401, 4.266, 16.457], [1.435, 9.415, 7.835], [3.192, 10.084, 5.946], [8.231, 4.339, 5.294], [8.806, 0.862, 14.516], [5.116, 2.912, 7.72], [6.744, 0.899, 8.509], [8.397, 6.795, 9.717], [7.1, 5.345, 5.976], [7.702, 2.66, 7.021], [7.386, 6.855, 8.479], [2.871, 9.977, 10.133], [7.171, 6.848, 5.296], [1.256, 4.005, 10.116], [4.429, 6.399, 9.304], [4.524, 6.779, 15.762], [0.492, 2.374, 14.186], [4.197, 9.273, 9.527], [8.501, 6.957, 11.334], [6.924, 9.525, 11.2], [1.708, 10.411, 6.578], [7.702, 8.119, 7.513], [9.097, 1.572, 5.205], [3.211, 5.368, 11.808], [5.515, 5.942, 14.805], [4.488, 10.1, 8.175], [6.295, 1.896, 7.318], [0.572, 5.477, 10.156], [3.742, 4.87, 13.245], [5.653, 8.899, 6.001], [4.717, 10.113, 6.566], [10.487, 3.394, 6.508], [6.966, 10.108, 16.208], [5.177, 4.577, 14.001], [3.595, 7.776, 9.166], [4.652, 5.978, 22.794], [1.082, 9.774, 19.124], [9.445, 6.088, 15.895], [6.091, 9.481, 21.268], [1.778, 4.479, 15.728], [4.78, 0.722, 15.145], [0.989, 7.646, 16.868], [7.023, 0.786, 18.293], [7.03, 3.93, 18.273], [1.189, 9.83, 14.569], [6.329, 9.362, 19.088], [8.397, 7.555, 17.079], [2.211, 5.98, 22.743], [0.841, 2.48, 21.262], [9.903, 9.48, 22.794], [4.976, 0.731, 20.976], [8.719, 2.359, 18.546], [3.102, 0.411, 18.828], [8.713, 10.091, 18.236], [10.225, 7.73, 20.98], [6.938, 7.573, 18.428], [4.978, 7.729, 20.981], [6.324, 5.822, 19.153], [10.227, 4.231, 20.978], [4.499, 2.307, 16.677], [2.211, 2.48, 22.736], [3.454, 2.396, 18.597], [8.757, 4.228, 22.371], [6.094, 2.48, 21.273], [3.568, 4.429, 18.929], [9.903, 5.979, 22.794], [1.984, 7.676, 18.592], [5.488, 7.42, 16.945], [4.977, 4.229, 20.98], [2.252, 0.728, 20.781], [6.209, 2.43, 19.298], [0.842, 5.981, 21.268], [2.211, 9.484, 22.741], [3.505, 4.228, 22.368], [7.462, 2.483, 22.75], [7.505, 4.225, 20.787], [0.7, 5.828, 14.683], [10.452, 4.262, 18.476], [1.51, 1.03, 15.395], [7.504, 0.735, 20.787], [3.514, 8.998, 18.344], [7.504, 7.73, 20.786], [4.652, 9.479, 22.792], [3.505, 0.728, 22.366], [0.07, 0.832, 16.731], [6.091, 5.979, 21.27], [2.789, 0.495, 16.855], [3.506, 7.728, 22.37], [7.461, 9.483, 22.741], [3.407, 6.345, 18.828], [2.255, 4.231, 20.782], [0.627, 6.025, 19.205], [8.756, 7.729, 22.37], [9.905, 2.478, 22.791], [10.225, 0.729, 20.976], [5.23, 3.241, 14.867], [6.339, 4.343, 12.907], [4.652, 2.477, 22.795], [8.633, 5.091, 17.861], [6.708, 2.292, 16.796], [10.154, 0.87, 18.654], [7.462, 5.981, 22.743], [8.542, 3.064, 13.206], [2.759, 2.748, 15.547], [2.254, 7.729, 20.786], [0.842, 9.48, 21.266], [8.757, 0.729, 22.371], [9.142, 9.475, 15.988], [3.825, 8.123, 15.124], [0.769, 2.485, 19.21], [4.751, 9.527, 16.529], [6.602, 1.201, 14.341], [1.943, 4.355, 17.752], [8.346, 5.475, 11.948], [3.202, 5.869, 15.965], [5.05, 4.163, 17.549], [9.659, 7.878, 14.84], [1.597, 7.782, 14.863]]}, "structure_after_r2SCAN": {"cell_angstrom": [10.5, 10.5, 28.0], "elements": "Si O O O O O O O O O Si O Si O O Si Si Si O O O O Si O O O O O Si O O Si O O O Si Si O O O O O O O O Si O Si O O Si Si Si O Si Si Si Si O O Si O O Si O O O Si O O Si O O O Hf Hf Hf O O Hf Hf O O O O Hf O O O Hf O O Hf O O O Hf O O Hf Hf Hf O Hf O O O O Hf O Hf O O O Hf Hf O O O O Hf O Hf O Hf O O O O Hf O O O O O O O Hf O O O O Hf Hf Ce O O Yb Ce O O O O O Yb", "tags": "10111111100010110000100100100100111111000100100010111111100011001100011121121111111122221112121212122121122122222111212221212212122211211121122211111111111", "positions_angstrom": [[7.736, 4.431, 13.124], [1.604, 3.578, 8.615], [8.925, 1.683, 9.614], [0.302, 2.902, 10.798], [7.958, 5.052, 14.579], [8.005, 9.784, 9.947], [6.712, 0.052, 12.353], [4.335, 5.93, 10.844], [5.422, 9.26, 10.506], [5.848, 6.997, 8.978], [1.526, 3.075, 7.082], [8.261, 9.441, 5.351], [9.422, 1.74, 13.499], [1.726, 1.472, 7.017], [9.949, 7.231, 11.821], [0.749, 6.865, 10.951], [8.939, 3.014, 5.997], [4.393, 4.19, 7.024], [9.164, 0.213, 7.474], [5.529, 4.785, 5.966], [9.78, 0.954, 12.127], [5.599, 0.946, 6.18], [9.341, 0.075, 5.856], [0.967, 8.129, 10.008], [7.541, 5.536, 7.535], [2.897, 3.779, 6.419], [4.686, 0.25, 17.77], [0.413, 10.182, 5.595], [8.28, 0.438, 8.795], [2.006, 6.543, 11.994], [4.138, 5.215, 8.257], [7.196, 8.347, 5.983], [2.524, 4.118, 10.962], [7.4, 8.05, 11.798], [0.489, 0.279, 9.925], [10.141, 1.444, 10.641], [1.429, 9.568, 9.468], [10.028, 3.97, 16.331], [1.435, 9.415, 7.835], [3.192, 10.084, 5.946], [8.231, 4.339, 5.294], [8.573, 0.706, 14.44], [5.116, 2.912, 7.72], [6.744, 0.899, 8.509], [8.385, 6.778, 9.725], [7.1, 5.345, 5.976], [7.702, 2.66, 7.021], [7.386, 6.855, 8.479], [2.86, 9.96, 10.133], [7.171, 6.848, 5.296], [1.188, 4.021, 10.085], [4.422, 6.402, 9.297], [4.168, 6.347, 15.73], [0.263, 2.2, 14.281], [4.176, 9.258, 9.511], [8.427, 6.889, 11.35], [6.904, 9.487, 11.16], [1.708, 10.411, 6.578], [7.702, 8.119, 7.513], [9.097, 1.572, 5.205], [3.148, 5.349, 11.768], [5.289, 5.599, 14.839], [4.488, 10.1, 8.175], [6.295, 1.896, 7.318], [0.532, 5.508, 10.084], [3.605, 4.728, 13.163], [5.653, 8.899, 6.001], [4.717, 10.113, 6.566], [10.487, 3.394, 6.508], [6.655, 9.777, 16.051], [4.986, 4.299, 13.933], [3.571, 7.766, 9.135], [4.265, 5.565, 22.628], [0.69, 9.34, 18.983], [9.202, 5.815, 15.855], [5.704, 9.068, 21.101], [1.392, 4.03, 15.549], [4.489, 0.378, 15.025], [0.608, 7.195, 16.701], [6.685, 0.403, 18.17], [6.671, 3.563, 18.184], [0.93, 9.497, 14.381], [5.983, 8.967, 18.947], [8.051, 7.211, 16.944], [1.824, 5.567, 22.576], [0.454, 2.067, 21.096], [9.516, 9.067, 22.627], [4.589, 0.318, 20.81], [8.351, 1.921, 18.406], [2.797, 0.013, 18.705], [8.36, 9.703, 18.077], [9.838, 7.317, 20.813], [6.608, 7.182, 18.312], [4.59, 7.316, 20.814], [5.964, 5.436, 19.016], [9.84, 3.818, 20.812], [4.173, 1.932, 16.561], [1.824, 2.067, 22.569], [3.084, 1.983, 18.43], [8.37, 3.815, 22.205], [5.707, 2.067, 21.106], [3.164, 4.018, 18.769], [9.516, 5.566, 22.627], [1.612, 7.285, 18.431], [5.114, 7.062, 16.894], [4.59, 3.816, 20.813], [1.865, 0.314, 20.614], [5.843, 2.031, 19.146], [0.455, 5.568, 21.101], [1.824, 9.07, 22.574], [3.117, 3.814, 22.202], [7.075, 2.069, 22.583], [7.118, 3.812, 20.62], [0.412, 5.463, 14.528], [10.098, 3.863, 18.338], [1.248, 0.637, 15.308], [7.117, 0.322, 20.621], [3.128, 8.605, 18.184], [7.116, 7.316, 20.62], [4.265, 9.066, 22.625], [3.118, 0.315, 22.199], [-0.217, 0.385, 16.611], [5.704, 5.565, 21.103], [2.493, 0.072, 16.714], [3.119, 7.315, 22.203], [7.074, 9.07, 22.574], [2.996, 5.926, 18.658], [1.867, 3.818, 20.615], [0.26, 5.622, 19.054], [8.369, 7.316, 22.204], [9.518, 2.065, 22.625], [9.838, 0.316, 20.809], [4.951, 2.917, 14.726], [6.165, 4.122, 12.841], [4.265, 2.064, 22.628], [8.278, 4.708, 17.799], [6.371, 1.919, 16.664], [9.806, 0.451, 18.517], [7.075, 5.568, 22.576], [8.442, 2.966, 13.079], [2.495, 2.347, 15.449], [1.867, 7.316, 20.619], [0.454, 9.067, 21.1], [8.37, 0.316, 22.204], [8.791, 9.156, 15.829], [3.45, 7.678, 15.065], [0.389, 2.074, 19.066], [4.412, 9.146, 16.377], [6.333, 0.983, 14.334], [1.556, 3.897, 17.588], [8.154, 5.421, 11.933], [2.904, 5.352, 15.85], [4.7, 3.762, 17.453], [9.391, 7.571, 14.718], [1.265, 7.414, 14.663]]}, "run_times": ["melt and quench of 2 cells with the learned potential PET-MAD, 64 runs (155 atoms): 1,972 to 4,486 s each on 4 vCPUs (AMD EPYC, Intel Xeon).", "r²SCAN relaxation in VASP, 128 runs (155 atoms): 1,279 to 12,850 s each on 16 vCPUs (AMD EPYC, Intel Xeon).", "HSE06 single point in VASP, 4 runs (155 atoms): 1,274 to 2,523 s each on 16 vCPUs (AMD EPYC, Intel Xeon)."]}